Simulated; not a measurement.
{"formula": "Ba4PtHgI2", "space_group": "P2/m", "property": "relaxed structure and formation energy", "method": {"name": "r²SCAN+rVV10", "program": "dft", "known_error": "On compounds with a large volume per atom in our tests, it missed measured formation enthalpies by 0.06 eV per atom and volumes by 1.7% on average. Its competing phases and elements may have used any of our builds. Put on one zero, their energies agreed within 0.13 meV per atom in nine of ten, but about one magnetic run in fifty ended in another state."}, "notes": ["A learned potential took the relaxation's first steps, and DFT finished it. No distortion of lower symmetry was looked for, except any that an order of spins or orbitals brings, so the crystal may be unstable against one.", "The values with spin–orbit coupling rest on a further run, with no atom moved and the spins started along c. All the others leave it out.", "The hull is built from a list of measured and predicted phases of these elements, in the same method. Most of those were relaxed by a learned potential and then loosely by DFT, which in a few left the potential's cell as it was.", "In our tests the cohesive energies of 22 transition metals missed by 0.4 eV per atom on average, and a compound carries its elements' errors in proportion.", "The states at the Fermi level are averaged over about 0.1 eV.", "A label such as Ba1 counts that element's sites, in the structure's order.", "The formation energy is relative to bcc Ba, fcc Pt, solid Hg and solid I₂.", "Our list of phases has no other structure of this formula, so none was compared."], "caution": "Some of these results are doubtful; see the notes after them.", "values": {"formation_energy_eV_per_atom": -1.187, "energy_above_hull_meV_per_atom": 19, "cohesive_energy_eV_per_atom": 3.52, "band_gap_eV": 0.0, "states_at_fermi_level_per_eV_per_atom": 0.3, "unenhanced_sommerfeld_coefficient_mJ_per_K2_per_mol_of_atoms": 0.71, "density_g_per_cm3": 6.08, "volume_Å3_per_atom": 40.91, "magnetic_order": "antiferromagnetic", "kind_of_order_is_decided_in_this_method": true, "net_moment_μB_per_formula_unit": 0.0, "formation_energy_with_spin_orbit_eV_per_atom": -1.183, "band_gap_with_spin_orbit_eV": 0.0, "states_at_fermi_level_with_spin_orbit_per_eV_per_atom": 0.32, "dimensions_of_bonding": 3, "is_polar": false, "nearest_neighbours_Å": {"Ba–Pt": 3.12, "Ba–Hg": 3.32, "Ba–I": 3.62}, "neighbours": {"Ba1": "1 Pt at 3.12 Å, 2 Hg at 3.32 Å and 3 I (2 at 3.62 and 1 at 3.82 Å)", "Ba2": "2 Pt at 3.19 Å, 1 Hg at 3.33 Å and 3 I (1 at 3.64 and 2 at 3.74 Å)", "Pt": "6 Ba (2 at 3.12 and 4 at 3.19 Å) [octahedron, angles 87 to 93°]", "Hg": "6 Ba (4 at 3.32 and 2 at 3.33 Å) [octahedron, angles 84 to 96°]", "I1": "6 Ba (4 at 3.62 and 2 at 3.64 Å) [IBa₆ octahedron, angles 76 to 104°]", "I2": "6 Ba (4 at 3.74 and 2 at 3.82 Å) [IBa₆ octahedron, angles 77 to 103°]"}, "lowest_mixture_of_other_formulas": [{"formula": "Ba2PtI", "space_group": "R-3m", "share_of_atoms": 0.5, "formation_energy_eV_per_atom": -1.31, "structure_is_from": "OQMD"}, {"formula": "Ba2Hg", "space_group": "I4/mmm", "share_of_atoms": 0.188, "formation_energy_eV_per_atom": -0.437, "structure_is_from": "the Materials Project"}, {"formula": "BaI2", "space_group": "Pnma", "share_of_atoms": 0.188, "formation_energy_eV_per_atom": -2.096, "structure_is_from": "the Materials Project"}, {"formula": "BaHg", "space_group": "Pm-3m", "share_of_atoms": 0.125, "formation_energy_eV_per_atom": -0.605, "structure_is_from": "the Materials Project"}], "energy_above_that_mixture_meV_per_atom": 19}, "structure": {"cell": {"a": 8.149, "b": 4.64, "c": 9.062, "beta": 107.22}, "sites": [["Ba", "2m", 0.2428, 0, 0.7902], ["Ba", "2n", 0.2233, 0.5, 0.2062], ["Pt", "1a", 0, 0, 0], ["Hg", "1e", 0.5, 0.5, 0], ["I", "1f", 0, 0.5, 0.5], ["I", "1g", 0.5, 0, 0.5]], "relaxed_in": "r²SCAN+rVV10", "before_relaxation": {"source": "a calculated one from the Alexandria database", "space_group": "P2/m", "cell": {"a": 8.298, "b": 4.734, "c": 9.252, "beta": 107.36}, "sites": [["Ba", "2m", 0.2428, 0, 0.7898], ["Ba", "2n", 0.2191, 0.5, 0.2033], ["Pt", "1a", 0, 0, 0], ["Hg", "1e", 0.5, 0.5, 0], ["I", "1f", 0, 0.5, 0.5], ["I", "1g", 0.5, 0, 0.5]]}}, "notes_on_the_results": {"notes": ["Through its 3 I, each Ba shares edges with 3 Ba, and corners with 9 Ba (Ba–I–Ba 76 to 180°). That count leaves out Pt and Hg.", "Only some starts reach its moments, and DFT often gives such a metal moments that the real one lacks, so this one's may not be real.", "Spin–orbit coupling takes its largest spin moment from 0.25 to 0.14 μB."]}, "run_times": {"relaxation_and_ground_state": ["The learned potential PET-MAD, first guess at the structure, which DFT may not use (8 atoms): 8 s on 4 vCPUs (AMD EPYC).", "r²SCAN+rVV10 single point, 2 runs (8 atoms): 20 s (100 k-points, light settings) and 45 s (32 k-points, spin-polarised) on 4 vCPUs (Intel Xeon).", "r²SCAN+rVV10 single point, 14 runs (spin-polarised, light settings): from 9 s (8 atoms, 120 k-points) to 1.8 min (16 atoms, 60 k-points) on 16 vCPUs, summing to 9.2 min.", "r²SCAN+rVV10 relaxation, 5 runs: from 30 s (8 atoms, 270 k-points, 5 steps) to 1.7 min (16 atoms, 60 k-points, spin-polarised, 5 steps) on 16 vCPUs (Intel Xeon), summing to 6.1 min.", "r²SCAN+rVV10 single point with band energies (16 atoms, 135 k-points, bands at 116 k-points, spin-polarised): 2.6 min on 16 vCPUs (Intel Xeon).", "r²SCAN+rVV10 single point with density of states (16 atoms, 48 k-points, 384-point k-mesh for the density of states, spin-polarised): 2.0 min on 16 vCPUs (Intel Xeon).", "r²SCAN+rVV10+SOC single point with density of states (16 atoms, 48 k-points, 384-point k-mesh for the density of states): 4.7 min on 16 vCPUs (AMD EPYC).", "Together these used 6.6 vCPU-hours."]}}